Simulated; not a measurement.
{"series": "Core levels after adsorption of BH3 on hydroxylated crystalline oxides", "what_changes": "the oxide", "about": "These values are gathered from the members' own records, and the series may have further members that aren't given here. A pair of members is compared in the methods that have both. The methods disagree on it if two put it in opposite orders, each by more than any stated margin, and it's otherwise too close to tell if one is within that margin. Signs are counted likewise. A percentage is null where the mean size is within the margin. Agreement between methods doesn't show that they're right.", "quantities": [{"quantity": "B 1s binding energy from the clean face's vacuum level, in eV", "methods_and_checks": ["Plane-wave PAW DFT in VASP 6.6.1, as the difference of total energies with and without a core hole, corrected on a surface for the hole's periodic images. Each functional takes the same structure, which r²SCAN+rVV10 in our DFT code relaxed, mostly from a learned potential's proposal. Each element's binding energies are tied to one measured line, so the functionals' agreement on their size shows little, and it's their changes between members that test them. The runs have a frozen core, and on our test molecules r²SCAN's 2p shifts of Al, Si, P and S were on average 6 to 7% larger than all-electron PySCF's, by up to 0.6 eV, and some metals' were off by as large a share or more. A small shift whose initial- and final-state parts nearly cancel can be off by a larger one. A member with unlike atoms of an element gives the sort that its note names. Unless the quantity names an element, that atom can be of another element from one member to the next, as the one that binds comes first. Outside metals each face has its own zero, its vacuum level, so a change of binding energy between faces includes that of their potentials, and spectra wouldn't show it as it stands. Members can differ in their site and coverage, and their own records have the known errors."], "members": [{"member": "hydroxylated α-Al₂O₃(0001), with 15.3 bridging OH per nm²", "note": "1s of B in BH3, bonded to 3 H, and to O of the surface; its sort is unchecked against measurements", "r²SCAN": 193.26, "HSE06": 193.08, "PBEsol": 193.46}, {"member": "α-cristobalite SiO₂(101) with 4.9 single silanols per nm²", "note": "1s of B in BH3, bonded to 3 H, and to O of the surface; its sort is unchecked against measurements", "r²SCAN": 194.9, "HSE06": 194.76, "PBEsol": 195.07}, {"member": "hydroxylated monoclinic HfO₂(-111), with 2.3 terminal OH and 2.3 bridging OH per nm²", "note": "1s of B in BH3, bonded to 3 H, and to O of the surface; its sort is unchecked against measurements", "r²SCAN": 194.63, "HSE06": 194.5, "PBEsol": 194.77}], "agreement": {"margin": 0.1, "all methods": {"on_each_member's_sign": {"agree": 3, "disagree": 0}, "on_each_pair's_order": {"agree": 3, "disagree": 0}}, "HSE06 against r²SCAN": {"on_each_member's_sign": {"agree": 3, "disagree": 0}, "on_each_pair's_order": {"agree": 3, "disagree": 0}, "mean_difference": -0.15, "mean_absolute_difference_as_percent_of_the_mean_size": 0.1, "mean_absolute_difference_in_changes_between_members_as_percent_of_their_mean_size": 3.0}, "PBEsol against r²SCAN": {"on_each_member's_sign": {"agree": 3, "disagree": 0}, "on_each_pair's_order": {"agree": 3, "disagree": 0}, "mean_difference": 0.17, "mean_absolute_difference_as_percent_of_the_mean_size": 0.1, "mean_absolute_difference_in_changes_between_members_as_percent_of_their_mean_size": 3.7}}}, {"quantity": "shift from free BH3's B bonded to 3 H, in eV", "methods_and_checks": ["Plane-wave PAW DFT in VASP 6.6.1, as the difference of total energies with and without a core hole, corrected on a surface for the hole's periodic images. Each functional takes the same structure, which r²SCAN+rVV10 in our DFT code relaxed, mostly from a learned potential's proposal. Each element's binding energies are tied to one measured line, so the functionals' agreement on their size shows little, and it's their changes between members that test them. The runs have a frozen core, and on our test molecules r²SCAN's 2p shifts of Al, Si, P and S were on average 6 to 7% larger than all-electron PySCF's, by up to 0.6 eV, and some metals' were off by as large a share or more. A small shift whose initial- and final-state parts nearly cancel can be off by a larger one. A member with unlike atoms of an element gives the sort that its note names. Unless the quantity names an element, that atom can be of another element from one member to the next, as the one that binds comes first. Outside metals each face has its own zero, its vacuum level, so a change of binding energy between faces includes that of their potentials, and spectra wouldn't show it as it stands. Members can differ in their site and coverage, and their own records have the known errors."], "members": [{"member": "hydroxylated α-Al₂O₃(0001), with 15.3 bridging OH per nm²", "note": "1s of B in BH3, bonded to 3 H, and to O of the surface; counted from free BH3's B bonded to 3 H; its sort is unchecked against measurements", "r²SCAN": -4.57, "HSE06": -4.6, "PBEsol": -4.73}, {"member": "α-cristobalite SiO₂(101) with 4.9 single silanols per nm²", "note": "1s of B in BH3, bonded to 3 H, and to O of the surface; counted from free BH3's B bonded to 3 H; its sort is unchecked against measurements", "r²SCAN": -2.94, "HSE06": -2.92, "PBEsol": -3.12}, {"member": "hydroxylated monoclinic HfO₂(-111), with 2.3 terminal OH and 2.3 bridging OH per nm²", "note": "1s of B in BH3, bonded to 3 H, and to O of the surface; counted from free BH3's B bonded to 3 H; its sort is unchecked against measurements", "r²SCAN": -3.21, "HSE06": -3.18, "PBEsol": -3.42}], "agreement": {"margin": 0.1, "all methods": {"on_each_member's_sign": {"agree": 3, "disagree": 0}, "on_each_pair's_order": {"agree": 3, "disagree": 0}}, "HSE06 against r²SCAN": {"on_each_member's_sign": {"agree": 3, "disagree": 0}, "on_each_pair's_order": {"agree": 3, "disagree": 0}, "mean_difference": 0.00667, "mean_absolute_difference_as_percent_of_the_mean_size": 0.7, "mean_absolute_difference_in_changes_between_members_as_percent_of_their_mean_size": 3.7}, "PBEsol against r²SCAN": {"on_each_member's_sign": {"agree": 3, "disagree": 0}, "on_each_pair's_order": {"agree": 3, "disagree": 0}, "mean_difference": -0.183, "mean_absolute_difference_as_percent_of_the_mean_size": 5.1, "mean_absolute_difference_in_changes_between_members_as_percent_of_their_mean_size": 3.1}}}, {"quantity": "shift from the substrate's own line, of a surface atom that the species has changed, in eV", "methods_and_checks": ["Plane-wave PAW DFT in VASP 6.6.1, as the difference of total energies with and without a core hole, corrected on a surface for the hole's periodic images. Each functional takes the same structure, which r²SCAN+rVV10 in our DFT code relaxed, mostly from a learned potential's proposal. Each element's binding energies are tied to one measured line, so the functionals' agreement on their size shows little, and it's their changes between members that test them. The runs have a frozen core, and on our test molecules r²SCAN's 2p shifts of Al, Si, P and S were on average 6 to 7% larger than all-electron PySCF's, by up to 0.6 eV, and some metals' were off by as large a share or more. A small shift whose initial- and final-state parts nearly cancel can be off by a larger one. A member with unlike atoms of an element gives the sort that its note names. Unless the quantity names an element, that atom can be of another element from one member to the next, as the one that binds comes first. Outside metals each face has its own zero, its vacuum level, so a change of binding energy between faces includes that of their potentials, and spectra wouldn't show it as it stands. Members can differ in their site and coverage, and their own records have the known errors."], "members": [{"member": "hydroxylated α-Al₂O₃(0001), with 15.3 bridging OH per nm²", "note": "1s of surface O bonded to H and 2 Al, and to B of the species; its sort is unchecked against measurements", "r²SCAN": 2.66, "HSE06": 2.68, "PBEsol": 2.57}, {"member": "α-cristobalite SiO₂(101) with 4.9 single silanols per nm²", "note": "1s of surface O bonded to H and Si, and to B of the species; its sort is unchecked against measurements", "r²SCAN": 1.89, "HSE06": 1.91, "PBEsol": 1.89}, {"member": "hydroxylated monoclinic HfO₂(-111), with 2.3 terminal OH and 2.3 bridging OH per nm²", "note": "1s of surface O bonded to 3 Hf, and to B of the species; its sort is unchecked against measurements", "r²SCAN": 1.32, "HSE06": 1.34, "PBEsol": 1.29}], "agreement": {"margin": 0.1, "all methods": {"on_each_member's_sign": {"agree": 3, "disagree": 0}, "on_each_pair's_order": {"agree": 3, "disagree": 0}}, "HSE06 against r²SCAN": {"on_each_member's_sign": {"agree": 3, "disagree": 0}, "on_each_pair's_order": {"agree": 3, "disagree": 0}, "mean_difference": 0.02, "mean_absolute_difference_as_percent_of_the_mean_size": 1.0, "mean_absolute_difference_in_changes_between_members_as_percent_of_their_mean_size": 0.0}, "PBEsol against r²SCAN": {"on_each_member's_sign": {"agree": 3, "disagree": 0}, "on_each_pair's_order": {"agree": 3, "disagree": 0}, "mean_difference": -0.04, "mean_absolute_difference_as_percent_of_the_mean_size": 2.0, "mean_absolute_difference_in_changes_between_members_as_percent_of_their_mean_size": 6.7}}}]}